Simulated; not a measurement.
{"title": "Selective deposition: binding and first reactions of Hf(NMe₂)₄ [tetrakis(dimethylamido)hafnium] on β-Si₃N₄(0001) with 6.0 Cl and 6.0 NH per nm²", "notation": "A star marks what is bound to the surface. NMe₂ is dimethylamido.", "series": [{"series": "Selective deposition: Hf(NMe₂)₄ [tetrakis(dimethylamido)hafnium] on each surface", "what_changes": "the surface"}, {"series": "Selective deposition: each precursor on β-Si₃N₄(0001) with 6.0 Cl and 6.0 NH per nm²", "what_changes": "the precursor"}], "method": {"slab": "The slab was cut from the bulk crystal, with five atomic planes. Its lowest layers are held at the bulk's places, and their cut bonds are capped with H. Its top was annealed with the learned potential PET-MAD-S 1.6, and r²SCAN+rVV10 then chose among several forms. For this record DFT relaxed all but the 60 held atoms of the slab's 141 (Si₄₅N₆₀H₂₇Cl₉), in a periodic cell of 13.16 by 13.16 Å at 120° (1.50 nm²) that is 30 Å high.", "dft": "Plane-wave PAW DFT, with a cutoff of 510 eV (around which the plane waves fade out), the Γ point alone, Gaussian smearing of 0.01 eV and a dipole correction. Each gas is one molecule in a box, at the same cutoff. Structures were converged on r²SCAN+rVV10's own forces, to 0.03 eV/Å unless a doubt says otherwise, by our optimiser, in which a learned potential only chooses the next point. Each energy is then a single point with a search for lower electronic states, magnetic ones included. The values in HSE06-D3(BJ), optB88-vdW, rev-vdW-DF2 and ωB97M-V are such single points on r²SCAN+rVV10's structures, and not those methods' own minima or saddles.", "search_for_poses": "Poses of the whole molecule were proposed by the learned potential PET-MAD-S 1.6.0 and another learned potential, from 240 starts and by brief heating. DFT relaxed 7 of the lowest. The bound state is the lowest that stayed whole, of those and of the reactions' own starts, and a lower one may exist.", "search_for_reactions": "The sorts of reaction were chosen by rule, from the molecule's groups and the face's sites. Each was searched with the potential PET-MAD (PET-MAD-S 1.6, learned from r²SCAN without spin), with D3(BJ) added, from many docked starts at a few sites of each kind and from the lowest poses, by climbing from half-made bonds and by driving them. A second search with a learned potential proposed further paths. DFT followed the likeliest paths of the likeliest sorts, going by their tops and by how firmly their products are held. A product is its own path's, and a lower one may lie at another site. A saddle has a negative curvature in DFT, and was followed down on both sides. No barrier was searched for between the gas, the bound state and a path's own start. A lower path, or another reaction altogether, may exist.", "warnings": "The optimiser's points go through the program's interface for dynamics, which can warn of a trajectory's energy whenever the search jumps to an unrelated structure. A real change of electronic state at a given structure shows against its single point, and is then listed as a doubt.", "states": "All of these are r²SCAN+rVV10's, unless a key names another method. An atom's number is its place in the cell, and a bonded neighbour is any atom within about 1.3 times the sum of the covalent radii, which at a saddle can be a mere contact. Energies count from the surface before the step, with any arriving gas far away. An imaginary wavenumber is from DFT's curvature along a direction that the optimiser's model gave, so its size is a lower limit. A slab's gap and edges are those of the whole thin slab at its k-points, surface states and underside included, so they aren't the material's own. Where a molecule has no bound empty level, its LUMO is a state of its box. The dipole is the whole cell's, and is positive where its positive end is on top. Lists of vibrations hold the other atoms still, and so can give a smaller imaginary one. Positions are those of the molecule and the atoms that hold it, with the vacuum along +z."}, "known_errors": ["This method's transition states missed our check against measurements: r²SCAN+rVV10 put 18 of 19, mostly of small molecules on silicon and metals, lower against the gas than experiments do, and was off by 0.38 eV on average (76% of their mean size, or 3.7 decades in a rate at 250 °C), and rev-vdW-DF2 by 0.30 eV (59%). A second check judged r²SCAN+rVV10's mean errors by pass marks that we fixed beforehand. Its measurements are mostly of small molecules, and its desorptions mostly of weakly bound ones, near 200 K. The 55 free-energy barriers to desorption from metals were 22% off, mostly too high, which passes, but is no better than guessing one value for all (rev-vdW-DF2 was 30% off, mostly too low, and misses). Without Au and Ag r²SCAN+rVV10's error is 32%, which would miss. The 31 on bare oxides and graphite were 18% off, which passes (rev-vdW-DF2 was 29% off, and misses). The 20 prefactors of desorption were 1.5 decades off, mostly too high, which only just passes, but is no better than guessing one value for all. The 16 free-energy barriers to a first reaction on metals were 26% off, mostly too low, which misses (rev-vdW-DF2 was 26% off, mostly too low, and misses). The 14 free-energy barriers to a layer's decomposition on metals were 51% off, mostly too high, which misses, and is no better than guessing one value for all (rev-vdW-DF2 was 50% off, and misses). The worst was four times too high, in a perfect layer that left its fragments no free site, and 3 more layers gave no value. The 10 chances that a precursor reacts at a collision were 4.2 decades off, too high in 8, which misses, and is no better than guessing one value for all (rev-vdW-DF2 was 4.0 decades off, too high in 8, and misses). About half of those references are our estimates from the dose that saturates a face, whereas the calculation is for its best site. The 12 chances that H₂ or CH₄ reacts at a collision with a metal were 1.6 decades off, too high in 12, which passes (rev-vdW-DF2 was 1.0 decades off, too high in 10, and passes). The 43 full layers' densities were 27% off, which misses. On metals the outcome was right for 42 of 43 molecules that react on heating, and 18 of 27 that leave whole, which misses. Another 5 of its slowest cases hadn't ended. No rate was checked for a precursor of Mo, Ru or Hf, on a native oxide, or for any precursor on a layer.", "In r²SCAN+rVV10, 39 bound states moved by 0.02 eV on average (1% of the binding), and by 0.2 eV at most. The tops of 34 fastest reactions moved by 0.11 eV (11% of the barrier): four were lower by 0.1 to 0.5 eV, and three were higher, the worst by 0.8 and 1.2 eV. Once a slower reaction's top fell by 0.5 eV, which made it the fastest. Both searches share their potentials and their rules for sites, so they can miss the same path.", "Outside the rates, energies are electronic ones, extrapolated to no smearing, with no zero-point, thermal or entropy terms and no spin–orbit coupling. They hold for this slab and coverage, and the slab's size wasn't varied for this case.", "The face is one ideal slab, without steps, defects or impurities other than any that its description names, and it carries one such molecule in each cell.", "These are calculated steps on ideal slabs, and no forecast of whether or where a film grows, even where the methods agree. A rule that we built on such steps called 22 of 50 published cases of selective deposition rightly (44%), where always saying “no selectivity” gets 25."], "binding": {"value": {"quantity": "adsorption energy, which is negative where it binds. With its sign turned it's the barrier to desorption, if none lies in the way of adsorption", "eV": {"r²SCAN+rVV10": -0.61, "HSE06-D3(BJ)": -0.69, "optB88-vdW": -0.79, "rev-vdW-DF2": -0.52, "ωB97M-V": -0.69}, "agreement": "The slab's 5 methods with dispersion agree on the sign, and span 0.27 eV, or 44% of r²SCAN+rVV10's value."}, "relaxed_poses_above_the_lowest_in_r²SCAN+rVV10_eV": "0.00, 0.03, 0.03, 0.03, 0.04, 0.05, 0.05. These are the relaxations' own energies, before any search for a lower magnetic state.", "held_by": "no bond or hydrogen bond, going by distances", "shortest_distances_Å": {"its H to the face's Cl": 2.81}, "states": {"the surface alone": {"bonded_neighbours_Å": {"Cl135": "Si87 2.07", "Cl136": "Si88 2.07"}, "bader_charges_e": {"Cl135": -0.79, "Cl136": -0.79}, "gap_eV": {"r²SCAN+rVV10": 4.64, "HSE06-D3(BJ)": 5.04}, "band_edges_from_the_vacuum_eV": {"r²SCAN+rVV10": {"highest_filled": -6.46, "lowest_empty": -1.82}, "HSE06-D3(BJ)": {"highest_filled": -7.08, "lowest_empty": -2.04}}, "dipole_e_Å": -1.1}, "the free molecule": {"bonded_neighbours_Å": {"Hf142": "N171 2.03, N144 2.03, N153 2.03, N162 2.04", "H166": "C161 1.10", "H174": "C170 1.10"}, "bader_charges_e": {"Hf142": 2.4, "H166": -0.03, "H174": -0.02}, "homo_lumo_gap_eV": {"r²SCAN+rVV10": 4.44, "HSE06-D3(BJ)": 4.79}}, "the bound molecule": {"bonded_neighbours_Å": {"Cl135": "Si87 2.06", "Cl136": "Si88 2.06", "Hf142": "N162 2.03, N144 2.03, N171 2.04, N153 2.05", "H166": "C161 1.10", "H174": "C170 1.10"}, "bader_charges_e": {"Cl135": -0.79, "Cl136": -0.79, "Hf142": 2.4, "H166": -0.03, "H174": -0.03, "sum over the atoms from the gas": 0.01}, "gap_eV": {"r²SCAN+rVV10": 2.84, "HSE06-D3(BJ)": 3.23}, "dipole_e_Å": -1.04}}, "vibrations": {"method": "r²SCAN+rVV10, harmonic, with imaginary wavenumbers written as negative", "moving_atoms": "C8H24HfN4", "zero_point_energy_less_the_reactants_eV": 0.03, "wavenumbers_per_cm": [3083, 3076, 3072, 3069, 3048, 3033, 3022, 3007, 2971, 2967, 2964, 2960, 2958, 2952, 2948, 2947, 2932, 2927, 2925, 2923, 2923, 2918, 2918, 2916, 1512, 1512, 1510, 1508, 1493, 1492, 1491, 1489, 1475, 1472, 1471, 1468, 1466, 1461, 1458, 1456, 1455, 1453, 1452, 1450, 1431, 1429, 1427, 1426, 1281, 1278, 1277, 1274, 1179, 1177, 1174, 1171, 1152, 1151, 1150, 1150, 1102, 1100, 1099, 1099, 1082, 1081, 1081, 1079, 988, 966, 962, 959, 535, 533, 529, 525, 323, 313, 309, 303, 285, 284, 277, 271, 264, 257, 248, 240, 221, 219, 204, 188, 182, 162, 154, 128, 120, 108, 102, 101, 90, 81, 71, 64, 45, 42, 38, 33, 23, 14, 12]}, "positions_Å": "Si87 1.53 17.42 12.99; Si88 -2.69 15.41 12.99; Cl135 2.02 16.54 14.79; Cl136 -2.18 16.27 14.80; Hf142 0.08 15.23 18.61; C143 -0.32 12.30 18.43; N144 -0.90 13.56 17.99; C145 -2.18 13.38 17.36; H146 -0.99 11.77 19.12; H147 -0.11 11.63 17.58; H148 0.62 12.47 18.96; H149 -2.11 12.72 16.48; H150 -2.59 14.34 17.02; H151 -2.91 12.91 18.04; C152 1.13 15.46 21.55; N153 0.07 15.07 20.65; C154 -1.07 14.56 21.38; H155 1.46 14.62 22.17; H156 2.00 15.82 20.99; H157 0.81 16.26 22.23; H158 -0.80 13.70 22.01; H159 -1.85 14.22 20.69; H160 -1.52 15.32 22.03; C161 2.89 14.36 17.38; N162 2.02 15.33 18.00; C163 2.71 16.54 18.37; H164 2.33 13.48 17.06; H165 3.69 14.03 18.07; H166 3.39 14.77 16.49; H167 2.03 17.25 18.86; H168 3.54 16.35 19.07; H169 3.13 17.06 17.50; C170 -0.57 18.04 17.32; N171 -0.99 16.87 18.05; C172 -2.29 17.06 18.66; H173 0.39 17.87 16.82; H174 -1.30 18.31 16.54; H175 -0.47 18.93 17.96; H176 -2.57 16.19 19.26; H177 -2.31 17.94 19.33; H178 -3.07 17.20 17.91"}, "reactions": [{"sort": "a swap of its NMe₂ for the face's Cl", "equation": "Cl* + Hf(NMe₂)₄ → NMe₂* + HfCl(NMe₂)₃", "reacting_bonds": {"where_the_path's_search_began": "in place of a Cl atom bonded to one Si", "bonds_to_form": ["Hf142–Cl135", "N153–Si87"], "bonds_to_break": ["Cl135–Si87"], "bonds_free_to_break_or_stay": ["Hf142–N153"]}, "outcome": "One saddle was found on the path.", "values": [{"quantity": "barrier, from the bound molecule to the highest saddle", "eV": {"r²SCAN+rVV10": 2.0, "HSE06-D3(BJ)": 2.09, "optB88-vdW": 2.03, "rev-vdW-DF2": 2.03, "ωB97M-V": 1.94}, "agreement": "The slab's 5 methods with dispersion span 0.15 eV, or 7% of r²SCAN+rVV10's value."}, {"quantity": "energy of the highest saddle, from the reactants apart", "eV": {"r²SCAN+rVV10": 1.39, "HSE06-D3(BJ)": 1.41, "optB88-vdW": 1.24, "rev-vdW-DF2": 1.51, "ωB97M-V": 1.25}, "agreement": "The slab's 5 methods with dispersion agree on the sign, and span 0.27 eV, or 19% of r²SCAN+rVV10's value."}, {"quantity": "reaction energy with all the products on the surface, from the reactants apart", "eV": {"r²SCAN+rVV10": -1.44, "HSE06-D3(BJ)": -1.48, "optB88-vdW": -1.53, "rev-vdW-DF2": -1.26, "ωB97M-V": -1.58}, "agreement": "The slab's 5 methods with dispersion agree on the sign, and span 0.32 eV, or 22% of r²SCAN+rVV10's value."}, {"quantity": "reaction energy with the by-product in the gas, from the reactants apart", "eV": {"r²SCAN+rVV10": -0.88, "HSE06-D3(BJ)": -0.83, "optB88-vdW": -0.81, "rev-vdW-DF2": -0.76, "ωB97M-V": -0.94}, "agreement": "The slab's 5 methods with dispersion agree on the sign, and span 0.18 eV, or 20% of r²SCAN+rVV10's value."}, {"quantity": "desorption energy of the by-product, which includes the surface's relaxation afterwards, with no barrier searched for", "eV": {"r²SCAN+rVV10": 0.56, "HSE06-D3(BJ)": 0.66, "optB88-vdW": 0.72, "rev-vdW-DF2": 0.5, "ωB97M-V": 0.64}, "agreement": "The slab's 5 methods with dispersion agree on the sign, and span 0.22 eV, or 39% of r²SCAN+rVV10's value."}], "states": [{"state": "the path's start", "is": "a minimum", "energy_eV": -0.5, "lengths_Å": {"Hf142–Cl135": 4.33, "N153–Si87": 5.16, "Cl135–Si87": 2.06, "Hf142–N153": 2.04}, "bonded_neighbours_Å": {"Si87": "N98 1.69, N96 1.71, N81 1.73, Cl135 2.06", "Cl135": "Si87 2.06", "Hf142": "N144 2.03, N162 2.03, N153 2.04, N171 2.05", "N153": "C154 1.44, C152 1.45, Hf142 2.04"}, "bader_charges_e": {"Si87": 3.18, "Cl135": -0.79, "Hf142": 2.4, "N153": -1.27, "sum over the atoms from the gas": 0.01}, "gap_eV": {"r²SCAN+rVV10": 2.8, "HSE06-D3(BJ)": 3.18}, "dipole_e_Å": -1.06}, {"state": "the saddle", "is": "a saddle", "energy_eV": 1.39, "lengths_Å": {"Hf142–Cl135": 2.73, "N153–Si87": 2.37, "Cl135–Si87": 2.32, "Hf142–N153": 2.22}, "angles_deg": {"Si87–Cl135–Hf142": 101, "N153–Hf142–Cl135": 64, "Cl135–Si87–N153": 69, "Hf142–N153–Si87": 116}, "imaginary_wavenumber_per_cm": 58, "bonded_neighbours_Å": {"Si87": "N98 1.71, N96 1.73, N81 1.83, N153 2.37, Cl135 2.32", "Cl135": "Si87 2.32, Hf142 2.73", "Hf142": "N144 2.03, N171 2.04, N162 2.04, N153 2.22, Cl135 2.73, C152 2.83", "N153": "C154 1.47, C152 1.48, Hf142 2.22, Si87 2.37"}, "bader_charges_e": {"Si87": 3.05, "Cl135": -0.75, "Hf142": 2.4, "N153": -1.23}, "gap_eV": {"r²SCAN+rVV10": 2.88, "HSE06-D3(BJ)": 3.72}, "dipole_e_Å": -0.64}, {"state": "the path's end", "is": "a minimum", "energy_eV": -1.44, "lengths_Å": {"Hf142–Cl135": 2.4, "N153–Si87": 1.71, "Cl135–Si87": 6.28, "Hf142–N153": 6.49}, "bonded_neighbours_Å": {"Si87": "N98 1.70, N153 1.71, N96 1.73, N81 1.76", "Cl135": "Hf142 2.40", "Hf142": "N162 2.00, N144 2.00, N171 2.01, Cl135 2.40", "N153": "C152 1.45, C154 1.45, Si87 1.71"}, "bader_charges_e": {"Si87": 3.22, "Cl135": -0.72, "Hf142": 2.37, "N153": -1.58}, "gap_eV": {"r²SCAN+rVV10": 4.03, "HSE06-D3(BJ)": 4.42}, "dipole_e_Å": -0.56}, {"state": "the surface after the step", "is": "a minimum", "lengths_Å": {"N153–Si87": 1.71}, "bonded_neighbours_Å": {"Si87": "N98 1.70, N153 1.71, N96 1.73, N81 1.76", "N153": "C154 1.45, C152 1.45, Si87 1.71"}, "bader_charges_e": {"Si87": 3.22, "N153": -1.58}, "gap_eV": {"r²SCAN+rVV10": 4.31, "HSE06-D3(BJ)": 4.75}, "band_edges_from_the_vacuum_eV": {"r²SCAN+rVV10": {"highest_filled": -5.84, "lowest_empty": -1.53}, "HSE06-D3(BJ)": {"highest_filled": -6.5, "lowest_empty": -1.75}}, "dipole_e_Å": -0.87}, {"state": "the leaving gas", "is": "a molecule of HfC₆H₁₈N₃Cl", "lengths_Å": {"Hf142–Cl135": 2.39}, "bonded_neighbours_Å": {"Cl135": "Hf142 2.39", "Hf142": "N171 2.01, N162 2.01, N144 2.01, Cl135 2.39"}, "bader_charges_e": {"Cl135": -0.72, "Hf142": 2.37}, "homo_lumo_gap_eV": {"r²SCAN+rVV10": 5.01, "HSE06-D3(BJ)": 5.39}}], "vibrations_at_its_top": {"method": "r²SCAN+rVV10, harmonic, with imaginary wavenumbers written as negative", "moving_atoms": "C8H24ClHfN4Si", "zero_point_energy_less_the_reactants_eV": 0.15, "wavenumbers_per_cm": [3139, 3109, 3101, 3095, 3082, 3080, 3063, 3061, 3049, 3047, 2995, 2991, 2980, 2976, 2963, 2961, 2950, 2944, 2937, 2937, 2932, 2925, 2923, 2918, 1517, 1512, 1508, 1507, 1501, 1493, 1489, 1487, 1482, 1480, 1475, 1472, 1470, 1466, 1462, 1460, 1458, 1457, 1455, 1452, 1432, 1431, 1429, 1425, 1278, 1274, 1271, 1187, 1172, 1168, 1152, 1150, 1149, 1148, 1146, 1143, 1126, 1101, 1097, 1096, 1082, 1078, 1071, 1038, 983, 965, 959, 862, 612, 568, 542, 534, 532, 525, 507, 392, 371, 359, 346, 339, 332, 323, 316, 296, 293, 276, 267, 260, 254, 236, 231, 229, 222, 219, 219, 207, 197, 187, 181, 174, 154, 144, 120, 111, 99, 97, 85, 81, 75, 42, 39, 32, -60]}, "positions_Å": {"the saddle": "N81 8.53 5.21 11.67; Si87 8.09 5.99 13.26; N96 8.77 7.58 13.19; N98 6.41 6.15 12.97; Cl135 9.72 4.96 14.56; Hf142 8.96 5.79 17.06; C143 8.95 8.87 17.69; N144 9.67 7.63 17.55; C145 11.05 7.82 17.99; H146 8.98 9.23 18.73; H147 9.38 9.66 17.05; H148 7.90 8.78 17.40; H149 11.51 8.65 17.45; H150 11.65 6.93 17.80; H151 11.10 8.06 19.06; C152 7.04 4.31 15.60; N153 7.37 5.76 15.51; C154 6.32 6.58 16.13; H155 6.74 3.89 14.64; H156 7.91 3.71 15.92; H157 6.25 4.13 16.32; H158 5.75 6.00 16.86; H159 5.61 7.02 15.43; H160 6.77 7.42 16.66; C161 11.21 3.41 17.06; N162 10.48 4.52 17.60; C163 10.80 4.67 19.02; H164 11.06 3.33 15.99; H165 10.92 2.46 17.52; H166 12.30 3.53 17.23; H167 10.24 5.49 19.47; H168 10.55 3.76 19.58; H169 11.87 4.88 19.16; C170 6.98 6.27 19.42; N171 7.69 5.33 18.58; C172 7.44 3.97 19.01; H173 7.18 7.30 19.13; H174 5.89 6.12 19.38; H175 7.27 6.16 20.48; H176 8.03 3.26 18.41; H177 7.72 3.82 20.06; H178 6.38 3.69 18.91", "the surface after the step": "N81 8.55 5.19 11.57; Si87 8.12 5.99 13.08; N96 8.79 7.58 13.09; N98 6.44 6.17 12.93; C152 7.56 4.30 15.19; N153 8.46 5.26 14.59; C154 9.45 5.68 15.56; H155 6.84 3.93 14.47; H156 8.11 3.44 15.59; H157 7.01 4.76 16.02; H158 10.22 4.91 15.73; H159 8.97 5.86 16.53; H160 9.94 6.61 15.29"}}], "other_sorts_that_were_searched": [{"sort": "exchange of its NMe₂ with the face's N–H", "equation": "N–H* + Hf(NMe₂)₄ → N–Hf(NMe₂)₃* + HNMe₂", "outcome": "The potential ranked it behind those above, so DFT didn't follow it."}], "rates": {"about": "Rates are by transition-state theory, from each named method's energies on r²SCAN+rVV10's structures, with a value for each temperature. The spread is the range of the methods' logarithms. rev-vdW-DF2 and optB88-vdW are close kin, so their agreement shows little. Gases are ideal, with their translation, rigid rotation, symmetry number and spin. Calculated vibrations are r²SCAN+rVV10's harmonic ones, of the whole molecule and of the surface's light atoms that it engages. A small imaginary one counts as real, and any under 50 cm⁻¹ is raised to that. Every site is taken to cover 0.2 nm², to match the calculated one, to ignore its neighbours and to trap each molecule that strikes it while it's empty. Desorption follows from that by detailed balance. “At once” marks a constant over kT/h, about 10¹³ s⁻¹, where this theory fails and no spread is given. A reaction's rate is how fast an unreacted site is converted for good, if that were its only reaction. A product can fall back until its by-product leaves, or until a further step uses it up, which is assumed to take a second. Only the time that a site spends unreacted is counted, so a rate can exceed that step's. The rate includes the wait for a molecule, so it can't exceed the collisions, and methods that all reach that limit may still differ on the barrier. Tunnelling, other conformers and a weakly bound molecule's free gliding are left out, so the spread isn't the whole error. These are single steps on an ideal face, and not rates of growth.", "celsius": [150, 250, 350, 450], "gas_pressure_Pa": 10, "log10_collisions_with_a_site_per_second": [4.1, 4.1, 4.0, 4.0], "the_whole_molecule": {"vibrations": "calculated", "entropy_of_adsorption_J_per_mol_K_at_250_C_and_1_bar": -215, "desorption": {"log10_rate_constant_per_second": {"r²SCAN+rVV10": ["at once", "at once", "at once", "at once"], "rev-vdW-DF2": ["at once", "at once", "at once", "at once"], "optB88-vdW": [11.0, 12.6, "at once", "at once"], "HSE06-D3(BJ)": [12.2, "at once", "at once", "at once"], "ωB97M-V": [12.1, "at once", "at once", "at once"]}}, "log10_share_of_sites_taken_if_it_did_not_react": {"r²SCAN+rVV10": [-9.0, -10.2, -11.0, -11.6], "rev-vdW-DF2": [-10.1, -11.1, -11.7, -12.2], "optB88-vdW": [-6.9, -8.5, -9.6, -10.3], "HSE06-D3(BJ)": [-8.1, -9.5, -10.4, -11.0], "ωB97M-V": [-8.0, -9.4, -10.3, -11.0], "spread": [3.2, 2.6, 2.1, 1.9]}}, "reactions": [{"equation": "Cl* + Hf(NMe₂)₄ → NMe₂* + HfCl(NMe₂)₃", "vibrations": "calculated", "over_its_transition_state_from_the_bound_molecule": {"log10_prefactor_per_second_at_250_C": 8.6, "arrhenius_activation_energy_eV_at_250_C": {"r²SCAN+rVV10": 2.04, "rev-vdW-DF2": 2.08, "optB88-vdW": 2.07, "HSE06-D3(BJ)": 2.14, "ωB97M-V": 1.99}, "log10_rate_constant_per_second": {"r²SCAN+rVV10": [-15.7, -11.0, -7.9, -5.6], "rev-vdW-DF2": [-16.1, -11.3, -8.1, -5.8], "optB88-vdW": [-16.0, -11.3, -8.1, -5.8], "HSE06-D3(BJ)": [-16.8, -11.9, -8.6, -6.3], "ωB97M-V": [-15.1, -10.5, -7.4, -5.2], "spread": [1.7, 1.4, 1.2, 1.1]}}, "log10_reverse_rate_constant_per_second": {"r²SCAN+rVV10": [-24.3, -17.9, -13.6, -10.5], "rev-vdW-DF2": [-23.7, -17.5, -13.2, -10.1], "optB88-vdW": [-23.7, -17.4, -13.2, -10.1], "HSE06-D3(BJ)": [-25.1, -18.6, -14.1, -10.9], "ωB97M-V": [-24.4, -18.0, -13.7, -10.5], "spread": [1.4, 1.2, 0.9, 0.8]}, "desorption_of_its_by_product": {"log10_rate_constant_per_second": {"r²SCAN+rVV10": [12.3, "at once", "at once", "at once"], "rev-vdW-DF2": ["at once", "at once", "at once", "at once"], "optB88-vdW": [10.4, 11.8, 12.7, "at once"], "HSE06-D3(BJ)": [11.1, 12.4, "at once", "at once"], "ωB97M-V": [11.4, 12.6, "at once", "at once"]}}, "log10_chance_that_a_colliding_molecule_reacts_before_it_leaves": {"r²SCAN+rVV10": [-28.8, -25.3, -22.9, -21.2], "rev-vdW-DF2": [-30.3, -26.5, -23.9, -22.0], "optB88-vdW": [-27.0, -23.9, -21.7, -20.1], "HSE06-D3(BJ)": [-29.0, -25.5, -23.1, -21.3], "ωB97M-V": [-27.2, -24.0, -21.8, -20.2], "spread": [3.3, 2.6, 2.2, 1.9]}, "log10_rate_per_site_per_second": {"r²SCAN+rVV10": [-24.7, -21.2, -18.9, -17.1], "rev-vdW-DF2": [-26.1, -22.4, -19.9, -18.0], "optB88-vdW": [-22.9, -19.8, -17.7, -16.1], "HSE06-D3(BJ)": [-24.9, -21.4, -19.0, -17.3], "ωB97M-V": [-23.1, -19.9, -17.8, -16.2], "spread": [3.2, 2.6, 2.2, 1.9]}}]}, "notes_on_the_results": {"doubts": ["The crystal's own narrow channels run straight through the slab, to its held back. Its lowest empty level lies at its back."]}, "run_times": ["placing of the adsorbate's starts, by geometry alone: 10 s on 4 vCPUs (AMD EPYC).", "relaxations with a learned potential, and not DFT, 2 runs (178 atoms): 1 to 72 s each on one shared H100.", "anneals by molecular dynamics, and relaxations with a learned potential, and not DFT, 2 runs (149 to 178 atoms): 32 to 73 s each on one shared H100.", "search for poses with the learned potential PET-MAD-S 1.6.0 and D3 (178 atoms): 2,219 s on 16 vCPUs (Intel Xeon).", "r²SCAN+rVV10 relaxation, with the learned potential PET-MAD choosing the steps, 11 runs (141 to 178 atoms): 35 to 219 s each on 16 vCPUs (AMD EPYC, Intel Xeon).", "r²SCAN+rVV10 single point, with a search for lower electronic states, 8 runs (141 to 178 atoms): 56 to 254 s each on 16 vCPUs (AMD EPYC, Intel Xeon).", "r²SCAN+rVV10 relaxation of a molecule in the DFT code, with the learned potential PET-MAD choosing the steps, 2 runs (29 to 37 atoms): 81 to 169 s each on 16 vCPUs (AMD EPYC).", "r²SCAN+rVV10 single point of a molecule in the DFT code, with a search for lower electronic states, 2 runs (29 to 37 atoms): 47 to 159 s each on 16 vCPUs (AMD EPYC, Intel Xeon).", "search for the step's paths with the learned potential PET-MAD and D3(BJ), 2 runs (178 atoms): 5,160 to 17,187 s each on 16 vCPUs (AMD EPYC, Intel Xeon).", "first guesses at the step's saddles with the learned potential PET-MAD and D3(BJ), 2 runs (178 atoms): 756 to 1,364 s each on 16 vCPUs (AMD EPYC, Intel Xeon).", "searches for saddles and their ends with a learned potential, and not DFT, 5 runs (178 atoms): 44 to 548 s each on one shared H100.", "turning groups about their bonds, with no energies: 5 s on 4 vCPUs (AMD EPYC).", "checks of the proposed structures with the learned potential PET-MAD and D3(BJ) (178 atoms): 990 s on 8 vCPUs (AMD EPYC).", "r²SCAN+rVV10 search for saddles and their ends in the DFT code, with the learned potential PET-MAD choosing the steps (178 atoms): 1,804 s on 32 vCPUs (Intel Xeon).", "rev-vdW-DF2 single point of a molecule in the DFT code, with a search for lower electronic states, 2 runs (29 to 37 atoms): 23 to 149 s each on 16 vCPUs (AMD EPYC, Intel Xeon).", "optB88-vdW single point of a molecule in the DFT code, with a search for lower electronic states, 2 runs (29 to 37 atoms): 24 to 59 s each on 16 vCPUs (AMD EPYC, Intel Xeon).", "HSE06-D3(BJ) single point of a molecule in the DFT code, with a search for lower electronic states (37 atoms): 11 s on one H200.", "ωB97M-V single point of a molecule in the DFT code, with a search for lower electronic states (37 atoms): 20 s on one H200.", "HSE06-D3(BJ) single point of a molecule in the DFT code, with a search for lower electronic states (29 atoms): 79 s on 16 vCPUs (Intel Xeon).", "ωB97M-V single point of a molecule in the DFT code, with a search for lower electronic states (29 atoms): 239 s on 16 vCPUs (Intel Xeon).", "rev-vdW-DF2 single point, with a search for lower electronic states, 2 runs (141 to 178 atoms): 47 to 49 s each on 16 vCPUs (AMD EPYC).", "optB88-vdW single point, with a search for lower electronic states, 2 runs (141 to 178 atoms): 45 to 76 s each on 16 vCPUs (AMD EPYC, Intel Xeon).", "HSE06-D3(BJ) single point, with a search for lower electronic states, 2 runs (141 to 178 atoms): 209 to 609 s each on 16 vCPUs (AMD EPYC, Intel Xeon).", "ωB97M-V single point, with a search for lower electronic states (141 atoms): 725 s on 16 vCPUs (AMD EPYC).", "rev-vdW-DF2 single points on 4 structures in the DFT code, with a search for lower electronic states (178 atoms): 616 s on 16 vCPUs (Intel Xeon).", "optB88-vdW single points on 4 structures in the DFT code, with a search for lower electronic states (178 atoms): 240 s on 16 vCPUs (AMD EPYC).", "HSE06-D3(BJ) single points on 4 structures in the DFT code, with a search for lower electronic states (178 atoms): 3,025 s on 16 vCPUs (Intel Xeon).", "a run of the DFT code that needed more memory, 2 runs (178 atoms): 1,381 to 1,563 s each on 16 vCPUs (AMD EPYC, Intel Xeon).", "ωB97M-V single points on 4 structures in the DFT code, with a search for lower electronic states (178 atoms): 3,899 s on 32 vCPUs (Intel Xeon).", "r²SCAN+rVV10 force constants by finite differences in the DFT code, 13 runs (29 to 178 atoms): 124 to 3,130 s each on 16 vCPUs (AMD EPYC, Intel Xeon).", "ωB97M-V single point, with a search for lower electronic states (178 atoms): 951 s on 32 vCPUs (Intel Xeon)."]}